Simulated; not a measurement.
{"formula": "Ca2Ni4InSb3", "space_group": "P-4m2", "property": "optical response and colour of a metal", "method": {"name": "r²SCAN", "program": "dft", "known_error": "In our tests on 21 metals, its reflectance near 633 nm missed the measured one by 4 percentage points in the median, but by 19 to 28 in copper, TiN and AuAl₂, and in an earlier test by 38 in VN."}, "notes": ["The spectrum is that of independent particles, without local fields or spin–orbit coupling. The free electrons' damping isn't calculated, but taken as 0.1 eV. The transitions between bands are smeared by 0.1 eV, and their lifetimes, which would smooth peaks and dips, are left out.", "A reflectance is a flat surface's at normal incidence, and the colour is that of its mirror reflection in daylight. They and ε are means over polarisations. The film is free-standing and has that mean ε, and the sunlight is AM1.5G. The sphere is far smaller than the wavelength, and a value for a range is a mean over photon energy. The dip is the lowest clear local minimum from 390 to 750 nm, and its place is only rough.", "The lowest plasmon is taken as the first energy at which ε₁ rises through zero with an ε₂ under 2, or under 5 if that zero is sharp. The strongest peak of energy loss can lie far higher. Over 8 eV ε₁ often grazes zero, so the plasmon can be many eV wide, and another zero could have counted. Its energy hasn't been tested against measurement."], "values": {"unscreened_plasma_energy_of_free_electrons_eV": 4.61, "least_unscreened_plasma_energy_over_polarisations_eV": 4.4, "polarisation_of_plasmon_and_onset": "none, as they are those of the mean ε", "lowest_plasmon_eV": 14.53, "interband_onset_eV": null, "reflectance_percent": {"450 nm": 31, "550 nm": 45, "633 nm": 52, "650 nm": 51}, "permittivity_at_633_nm": {"ε1": -2.3, "ε2": 12}, "dip_in_reflectance": {"wavelength_nm": 440, "reflectance_percent": 30}, "interband_ε2": {"0.5 eV": 45, "0.75 eV": 27, "1 eV": 22, "1.25 eV": 16, "1.5 eV": 13, "2 eV": 12, "3 eV": 7.4, "5 eV": 6.5}, "plasmonic_quality_−ε1/ε2_at_633_nm": 0.19, "colour_CIELAB": {"L*": 73, "a*": 2, "b*": 17, "C*": 17}, "sunlight_absorbed_by_an_opaque_piece_percent": 44, "daylight_through_a_10_nm_film_percent": 43, "width_of_hyperbolic_range_eV": 0.0, "absorption_of_a_small_sphere_in_water_um2_per_um3": {"400 to 700 nm": 25, "700 to 1350 nm": 8.1}, "mean_interband_ε2_from_800_to_2500_nm": 22}, "structure": {"cell": {"a": 4.342, "c": 10.32}, "sites": [["Ca", "2g", 0, 0.5, 0.2388], ["Ni", "1a", 0, 0, 0], ["Ni", "1b", 0.5, 0.5, 0], ["Ni", "2g", 0, 0.5, 0.6324], ["In", "1c", 0.5, 0.5, 0.5], ["Sb", "1d", 0, 0, 0.5], ["Sb", "2g", 0, 0.5, 0.8724]], "relaxed_in": "r²SCAN", "starting_structure": "a calculated one from the Alexandria database"}, "ground_state": {"method": "r²SCAN", "program": "dft", "energy_above_hull_meV_per_atom": 31, "magnetic_order": "none"}, "notes_on_the_results": {"notes": ["The free electrons' plasma energy is 4.61 eV (4.7 across c and 4.4 along c). The mean ε₁ first rises through zero at 2.57 eV, but with an ε₂ of 7.2 that is too damped to count as a plasmon. The lowest zero that is sharp, or has little loss, is the plasmon at 14.53 eV.", "Up to 8 eV, the mean ε₂ of the transitions between bands has local peaks of 9.9 at 4.0 eV and 8.4 at 6.1 eV. It is already over 1 at 0.3 eV, the lowest energy that is looked at, so no onset is given. A clear window, in which it stays under 1 just above the plasmon, is looked for only where the plasmon lies under 5 eV.", "At 633 nm, depending on the polarisation, it reflects 50% across c and 55% along c, a contrast of 5 points.", "Between 0.5 and 5 eV, a small sphere of it in water absorbs with its most prominent peak at 2.52 eV, where its cross-section for each volume is 30 μm² per μm³ and ε is 0.16 + 4.8i for the polarisation that absorbs most. By 5 eV that cross-section has risen further, to 65. The sphere's plasmon needs ε₁ near −3.5 and a small ε₂.", "From 5.18 eV to 5.76 eV, ε₁ is negative for one polarisation and positive for another, and that is the widest of several such stretches. But to count as hyperbolic it has to be larger in size than ε₂ in both, and no such range is 0.05 eV wide. Within that stretch it comes nearest at 5.36 eV, where ε is −0.42 + 7.3i across c and 1.1 + 4.8i along c."]}, "run_times": {"this_property": ["r²SCAN single point with independent-particle optics (10 atoms, 294 k-points, 147-point k-mesh for the optics, 165 bands, k·p interpolation between the k-points): 2.1 min on 4 vCPUs (AMD EPYC)."]}}